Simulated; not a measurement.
{"formula": "Cu2InAlSe4", "space_group": "I-42m", "property": "point defect", "of": {"defect": "Se vacancy"}, "method": {"name": "r²SCAN supercell at one k-point, searched from several starting structures in PBEsol, corrected for its size, and set against HSE06's band edges", "program": "VASP 6.6.1, with our DFT code for the band edges and the permittivity, and pydefect 0.10.1 for the correction", "known_error": "Seven anion vacancies' levels were 0.6 eV from measured ones on average; formation energies were 0.5 eV off for Schottky and Frenkel pairs, nearly all in halides, and a like calculation of neutral oxygen vacancies was 0.8 eV off."}, "notes": ["The remaining notes are on the crystal's structure and ground state.", "r²SCAN puts Cu's and Ag's filled d levels too high, so such a compound's gap is typically 0.6 to 1.1 eV too narrow, and can close."], "caution": "Some of these results are doubtful; see the notes after them.", "structure": {"cell": {"a": 5.694, "c": 11.354}, "sites": [["Cu", "4d", 0, 0.5, 0.25], ["In", "2a", 0, 0, 0], ["Al", "2b", 0, 0, 0.5], ["Se", "8i", 0.2341, 0.2341, 0.3673]], "relaxed_in": "r²SCAN", "starting_structure": "a calculated one from the Alexandria database"}, "values": {"host_band_gap_eV": 1.18, "stable_charges": [0], "further_charges_may_be_stable": true, "transition_levels": [], "formation_energy_with_fermi_level_at_valence_band_top_eV": {"0": 1.93}, "formation_energy_with_fermi_level_in_mid_gap_eV": 1.93, "growth_for_these_energies": {"favours_the_defect": "most", "chemical_potentials_from_elements_at_0_K_eV": {"Se": -0.87}, "in_equilibrium_with": ["the phases into which the crystal would decompose, in its place", "elemental Cu", "solid CuInSe₂ from the Materials Project", "solid InSe from the Materials Project"]}, "opposite_growth": {"chemical_potentials_from_elements_at_0_K_eV": {"Se": 0.0}, "in_equilibrium_with": ["the phases into which the crystal would decompose, in its place", "elemental Se"], "adds_to_formation_energy_eV": 0.87}}, "ground_state": {"method": "r²SCAN", "program": "our DFT code", "energy_above_hull_meV_per_atom": 5, "magnetic_order": "none"}, "notes_on_the_results": {"notes": ["Charges from +2 to 0 were calculated, in a supercell of 48 atoms whose images lie 10.6 Å apart. There, at one mean-value k-point, away from Γ, VASP relaxed six defect structures with PBEsol, and then, with r²SCAN, the best at each charge that the defect held. A relaxation stops, often at its first step in the second functional, once it is predicted to gain under 4 meV more in the first or 8 meV in the second, and that gain is counted. One that runs out of steps may have up to 50 meV left. The size correction (after Kumagai and Oba) uses a static permittivity of 9.9 to 10.8 by axis, from our DFT code's perturbation theory with r²SCAN. That functional gives this crystal a direct gap of only 0.43 eV, so the permittivity is a rough one, from a coarse k-mesh that avoids the points of high symmetry.", "Aligned by the mean electrostatic potential, HSE06's valence-band top lies 0.65 eV below r²SCAN's, and its conduction-band bottom 0.10 eV above r²SCAN's, whose gap is 0.44 eV with the supercell's settings. Unless it is said below, a deep level stays put while those edges move, so its depth changes by that edge's shift.", "The defect is neutral at every Fermi level, with no level in the gap.", "At a charge of 0, its nearest Al (at first 2.41 Å away) moves about 0.15 Å inwards, its 2 nearest Cu (at first 2.42 Å away) move about 0.6 Å outwards, and its nearest In (at first 2.62 Å away) moves about 0.7 Å inwards.", "These energies put the crystal 5 meV per atom above its competing phases of other formulas, which is within the functional's error, so it is taken as level with them, which narrows the chemical potentials' range or fixes them.", "No run was made at a negative charge, since the search stops where PBEsol shows no level of the defect's own for more electrons, so such a state isn't ruled out.", "Another form of this crystal is 1 meV per atom lower, so this one may be unstable to a distortion that this supercell can't hold."]}, "run_times": {"this_property": ["Our DFT code, r²SCAN single point (8 atoms, 75 k-points): 9 s on 4 vCPUs (Intel Xeon).", "Our DFT code, HSE06 single point with band energies (8 atoms, 75 k-points, bands at 1 k-point): 45 s on 16 vCPUs (Intel Xeon).", "Our DFT code, r²SCAN single point with band energies (8 atoms, 5×5×5 k-mesh, bands at 4 k-points): 9 s on 4 vCPUs (Intel Xeon).", "Our DFT code, r²SCAN DFPT permittivity and Born charges with their ground state (8 atoms, 75 k-points): 17 min on 4 vCPUs (Intel Xeon).", "Our DFT code, r²SCAN DFPT Γ-point phonons with their ground state (8 atoms, 75 k-points): 16 min on 16 vCPUs (Intel Xeon).", "pydefect, finite-size charge corrections, 3 runs: 2 to 4 s each on 4 vCPUs, summing to 8 s.", "Its runs, timed or not, include those on the perfect crystal, and any on an element, but not those behind its hull of competing phases."]}}